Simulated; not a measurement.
{"formula": "Y2TiPt2In3", "space_group": "Amm2", "property": "Bader charges", "method": {"name": "r²SCAN, with Bader's analysis of the density", "program": "our DFT code", "known_error": "In our tests on over 100 crystals, our DFT code's and VASP's mean charges of an element differed by 0.01 e in the median, and by about 0.3 e at most, in perchlorates, where our DFT code's match a calculation with all the electrons."}, "notes": ["Sites are numbered by element in the order of the structure's list, and are given only where an element's atoms differ by 0.05 e or more.", "A Bader charge is not an oxidation state: in a salt it's usually smaller, and in an alloy it also counts how the atoms share the space.", "Our own script averages the atoms' charges, and gives any maximum of the density on a bond between two like atoms of a non-metal or metalloid to those atoms.", "Electrons between the atoms, as in an electride, count as an atom's unless the density has a maximum there.", "The values leave out spin–orbit coupling."], "structure": {"cell": {"a": 3.444, "b": 13.293, "c": 7.536}, "sites": [["Y", "4d", 0, 0.2111, 0], ["Ti", "2a", 0, 0, 0.3616], ["Pt", "4e", 0.5, 0.1514, 0.2975], ["In", "2b", 0.5, 0, 0.0263], ["In", "4e", 0.5, 0.1112, 0.6702]], "relaxed_in": "r²SCAN", "starting_structure": "a calculated one from the Open Quantum Materials Database"}, "values": {"mean_charges_e": {"Y": 1.66, "Ti": 1.44, "Pt": -1.82, "In": -0.37}, "charges_of_unlike_sites_e": {"In1": -0.32, "In2": -0.4}, "mean_basin_volumes_Å3": {"Y": 15.2, "Ti": 11.7, "Pt": 26.7, "In": 25.7}}, "ground_state": {"method": "r²SCAN", "program": "our DFT code", "energy_above_hull_meV_per_atom": 92, "magnetic_order": "none"}, "run_times": {"this_property": ["Our DFT code, r²SCAN single point with Bader charges (8 atoms, 540 k-points): 48 s on 4 vCPUs (AMD EPYC)."]}}